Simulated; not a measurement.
{"formula": "K3B6O10Br", "space_group": "R3m", "property": "the band gap in LAK, TASK, mTASK or HLE17, semilocal stand-ins for a hybrid", "method": {"name": "a meta-GGA made for gaps, starting from the crystal as relaxed in r²SCAN", "program": "VASP 6.6.1", "settings": {"functional": "mTASK"}, "run_in": "mTASK", "in_general": "Each meta-GGA is self-consistent on the ground state's structure and magnetic order, without spin–orbit coupling. Against measured gaps, our mean signed errors for s–p semiconductors and for insulators over 4.5 eV were: TASK +0.1 and −0.5 eV, mTASK +0.4 and +0.5, LAK −0.2 and −2.4, HLE17 −0.3 and −1.7, and r²SCAN −0.6 and −2.5. All were low for oxides with empty d shells, and TASK averaged −0.7 in oxides and fluorides. VASP gives the levels, and our own scripts find the band edges. Any check in GPAW calls Libxc through a wrapper of our own for LAK and HLE17, and makes some of its PAW files afresh."}, "structure": {"cell": {"a": 10.114, "c": 8.859}, "sites": [["K", "9b", 0.1527, 0.8473, 0], ["B", "9b", 0.1501, 0.8499, 0.5538], ["B", "9b", 0.2461, 0.7539, 0.3359], ["O", "3a", 0, 0, 0.6624], ["O", "9b", 0.2222, 0.7778, 0.4928], ["O", "18c", 0.1002, 0.4328, 0.2572], ["Br", "3a", 0, 0, 0.2205]], "relaxed_in": "r²SCAN", "starting_structure": "a measured one from the Crystallography Open Database"}, "values": {"band_gap_in_mTASK_in_eV": 9.29, "excess_of_the_least_direct_gap_over_the_band_gap_in_mTASK_in_eV": 0.08}, "notes_on_the_results": {"notes": ["Band gap in mTASK, by VASP, on the structure that r²SCAN gave: 9.29 eV, indirect, from Γ to the zone-boundary point k = (0, 1, 0.5). The least direct gap is 9.37 eV, at the zone-boundary point k = (0, 1, 0.5). Here k is in the reciprocal axes of the conventional cell.", "Band gap in r²SCAN itself, by our DFT code in the ground state: 5.93 eV, direct, at Γ."]}, "run_times": {"this_calculation": ["VASP, mTASK ground state and band-edge search (20 atoms, 54 k-points): 3.9 min on 16 vCPUs (AMD EPYC)."]}}